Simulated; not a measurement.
{"formula": "GdNi9In2", "space_group": "P4/mbm", "property": "magnetic ground state among collinear orders", "method": {"name": "r²SCAN", "program": "dft", "known_error": "On metals of V to Ni other than oxides and halides in our tests, it told rightly whether a magnet has a net moment or is an antiferromagnet in 82 of 96, made strong magnets' net moments 14% too large on average, and gave moments to 13 of 22 that have no magnetic order. Its competing phases and elements may have used any of our builds. Put on one zero, their energies agreed within 0.13 meV per atom in nine of ten, but about one magnetic run in fifty ended in another state."}, "notes": ["The moments are spins alone, and a site's is that within a sphere whose radius is about 0.4 of its atom's shortest bond.", "A label such as Ni1 counts that element's sites, in the structure's order.", "Plain r²SCAN's moments in the antiferromagnetic metals that we tested were about right where the measured ones are large, but 1 to 2 μB too high where those are about 2 μB or less. Plain r²SCAN also gives moments, small or large, to many metals that have no magnetic order."], "caution": "Some of these results are doubtful; see the notes after them.", "structure": {"cell": {"a": 8.155, "c": 4.853}, "sites": [["Gd", "2a", 0, 0, 0], ["Ni", "2c", 0, 0.5, 0.5], ["Ni", "8j", 0.0649, 0.207, 0.5], ["Ni", "8k", 0.1761, 0.6761, 0.2525], ["In", "4g", 0.3754, 0.8754, 0]], "relaxed_in": "r²SCAN", "starting_structure": "a calculated one from the Materials Project"}, "values": {"magnetic_order": "antiferromagnetic", "kind_of_order_is_decided_in_this_method": true, "net_moment_μB_per_formula_unit": 0.0, "site_moments_μB": {"Gd": [7.05, -7.05], "Ni1": [0.53, -0.53], "Ni2": [0.63, -0.63], "Ni3": [0.46, -0.46]}, "list_of_orders": [{"order": "the ground state's order (spins opposed in none of the Ni3–Ni3 pairs at 2.39 Å, all at 2.44 Å, none of the Ni2–Ni3 pairs at 2.44 Å, none of the Ni2–Ni2 pairs at 2.51 Å, all of the Gd–Gd pairs at 5.77 Å and half of the Gd–Ni2 pairs at 3.00 Å)", "energy_meV_per_magnetic_atom": -19.0}, {"order": "Gd opposed to Ni (spins opposed in none of the Ni3–Ni3 pairs at 2.39 Å, none at 2.44 Å, none of the Ni2–Ni3 pairs at 2.44 Å, none of the Ni2–Ni2 pairs at 2.51 Å, none of the Gd–Gd pairs at 5.77 Å and all of the Gd–Ni2 pairs at 3.00 Å)", "energy_meV_per_magnetic_atom": -9.1}, {"order": "spins opposed in none of the Ni3–Ni3 pairs at 2.39 Å, none at 2.44 Å, none of the Ni2–Ni3 pairs at 2.44 Å, none of the Ni2–Ni2 pairs at 2.51 Å, all of the Gd–Gd pairs at 5.77 Å and half of the Gd–Ni2 pairs at 3.00 Å", "energy_meV_per_magnetic_atom": -4.7}, {"order": "parallel spins", "energy_meV_per_magnetic_atom": 0}]}, "ground_state": {"method": "r²SCAN", "program": "dft", "energy_above_hull_meV_per_atom": 5}, "notes_on_the_results": {"notes": ["By their coarse meshes of k-points, the list's energies can be several meV off.", "Ni spins are parallel out to 4.13 Å, and opposed in all of the Ni1–Ni1 pairs at 4.85 Å and in all of the Ni2–Ni2 pairs at 4.85 Å. Gd spins are opposed in all of the Gd–Gd pairs at 4.85 Å and in all at 5.77 Å. That leaves out the Ni atoms with smaller moments.", "This is the lowest state found from 82 collinear starts. The list's distances and energies, per magnetic atom, are from rougher runs with fewer k-points, on the structure relaxed from parallel spins. With the two compared states relaxed and with the full k-points, this state lies 17.7 meV per magnetic atom below parallel spins. The list leaves out further states, from +11.3 up. The atoms that count as magnetic here are all of the Gd and 5/9 of the Ni.", "In its magnetic order, a distortion shifts atoms by up to 0.01 Å, which is averaged out in the structure that is given."]}}